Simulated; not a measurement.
{"formula": "Ir5ZnGa4", "space_group": "P4/mmm", "property": "relaxed structure and formation energy", "method": {"name": "r²SCAN", "program": "our DFT code", "known_error": "On alloys and other crystals with few anions or none in our tests, it missed measured formation enthalpies by 0.05 eV per atom and volumes by 1.5% on average. Its competing phases and elements may have used any of our builds. Put on one zero, their energies agreed within 0.13 meV per atom in nine of ten, but about one magnetic run in fifty ended in another state."}, "notes": ["A learned potential took the relaxation's first steps, and DFT finished it. No distortion of lower symmetry was looked for, except any that an order of spins or orbitals brings, so the crystal may be unstable against one.", "The values with spin–orbit coupling rest on a further run, with no atom moved. All the others leave it out. In our tests on six compounds, our DFT code and VASP differed by 0.01 eV per atom on average in the coupling's effect on the formation energy.", "The hull is built from a list of measured and predicted phases of these elements, in the same method. Most of those were relaxed by a learned potential and then loosely by DFT, which in a few left the potential's cell as it was.", "In our tests the cohesive energies of 22 transition metals missed by 0.4 eV per atom on average, and a compound carries its elements' errors in proportion.", "The states at the Fermi level are averaged over about 0.1 eV.", "A label such as Ir1 counts that element's sites, in the structure's order.", "The formation energy is relative to fcc Ir, hcp Zn and α-Ga.", "Our list of phases has no other structure of this formula, so none was compared."], "structure": {"cell": {"a": 3.02, "c": 15.078}, "sites": [["Ir", "1a", 0, 0, 0], ["Ir", "2g", 0, 0, 0.1996], ["Ir", "2g", 0, 0, 0.3979], ["Zn", "1d", 0.5, 0.5, 0.5], ["Ga", "2h", 0.5, 0.5, 0.1011], ["Ga", "2h", 0.5, 0.5, 0.3042]], "relaxed_in": "r²SCAN", "before_relaxation": {"source": "a calculated one from the Alexandria database", "space_group": "P4/mmm", "cell": {"a": 3.052, "c": 15.259}, "sites": [["Ir", "1a", 0, 0, 0], ["Ir", "2g", 0, 0, 0.1998], ["Ir", "2g", 0, 0, 0.3976], ["Zn", "1d", 0.5, 0.5, 0.5], ["Ga", "2h", 0.5, 0.5, 0.1011], ["Ga", "2h", 0.5, 0.5, 0.3043]]}}, "values": {"formation_energy_eV_per_atom": -0.436, "energy_above_hull_meV_per_atom": 13, "cohesive_energy_eV_per_atom": 5.28, "band_gap_eV": 0.0, "states_at_fermi_level_per_eV_per_atom": 0.15, "unenhanced_sommerfeld_coefficient_mJ_per_K2_per_mol_of_atoms": 0.35, "density_g_per_cm3": 15.76, "volume_Å3_per_atom": 13.75, "magnetic_order": "none", "formation_energy_with_spin_orbit_eV_per_atom": -0.409, "band_gap_with_spin_orbit_eV": 0.0, "states_at_fermi_level_with_spin_orbit_per_eV_per_atom": 0.14, "dimensions_of_bonding": 3, "is_polar": false, "nearest_neighbours_Å": {"Ir–Ga": 2.56, "Ir–Zn": 2.63}, "neighbours": {"Ir1": "8 Ga at 2.62 Å and 6 Ir (2 at 3.01 and 4 at 3.02 Å)", "Ir2": "8 Ga (4 at 2.60 and 4 at 2.65 Å) and 6 Ir (1 at 2.99, 1 at 3.01 and 4 at 3.02 Å)", "Ir3": "4 Ga at 2.56 Å, 4 Zn at 2.63 Å and 6 Ir (1 at 2.99, 4 at 3.02 and 1 at 3.08 Å)", "Zn": "8 Ir at 2.63 Å, 2 Ga at 2.95 Å and 4 Zn at 3.02 Å", "Ga1": "8 Ir (4 at 2.60 and 4 at 2.62 Å) and 6 Ga (4 at 3.02, 1 at 3.05 and 1 at 3.06 Å)", "Ga2": "8 Ir (4 at 2.56 and 4 at 2.65 Å), 1 Zn at 2.95 Å and 5 Ga (4 at 3.02 and 1 at 3.06 Å)"}, "lowest_mixture_of_other_formulas": [{"formula": "Ir6ZnGa5", "space_group": "Immm", "share_of_atoms": 0.6, "formation_energy_eV_per_atom": -0.45, "structure_is_from": "Alexandria"}, {"formula": "Ir4ZnGa3", "space_group": "P4/mmm", "share_of_atoms": 0.4, "formation_energy_eV_per_atom": -0.448, "structure_is_from": "Alexandria"}], "energy_above_that_mixture_meV_per_atom": 13}, "notes_on_the_results": {"notes": ["The relaxed crystal is itself among the listed phases, one from Alexandria.", "No lower state came from starting with parallel spins."]}, "run_times": {"relaxation_and_ground_state": ["The learned potential PET-MAD, first guess at the structure, which DFT may not use (10 atoms): 10 s on 4 vCPUs (AMD EPYC).", "Our DFT code, r²SCAN single point, 5 runs (10 atoms): from 5 s (256 k-points, light settings) to 18 s (676 k-points) on 4 vCPUs, summing to 64 s.", "Our DFT code, r²SCAN relaxation, 2 runs (10 atoms): 16 s (288 k-points, 5 steps) and 45 s (676 k-points, 4 steps) on 4 vCPUs (Intel Xeon).", "Our DFT code, r²SCAN single point with band energies (10 atoms, 324 k-points, bands at 162 k-points): 29 s on 4 vCPUs (Intel Xeon 6975P-C).", "Our DFT code, r²SCAN single point with density of states (10 atoms, 162 k-points, 1,296-point k-mesh for the density of states): 13 s on 4 vCPUs (Intel Xeon 6975P-C).", "Our DFT code, r²SCAN+SOC single point with density of states (10 atoms, 162 k-points, 1,296-point k-mesh for the density of states): 35 s on 16 vCPUs (AMD EPYC).", "Together these used 21 vCPU-minutes."]}}